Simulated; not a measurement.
{"formula": "Na4FeI6F", "space_group": "F-43m", "property": "relaxed structure and formation energy", "method": {"name": "r²SCAN+U+rVV10 (U = 2.5 eV on Fe)", "program": "dft", "known_error": "On oxides and halides with a U in our tests, it missed measured formation enthalpies by 0.03 eV per atom and volumes by 2% on average. Its competing phases and elements may have used any of our builds. Put on one zero, their energies agreed within 0.13 meV per atom in nine of ten, but about one magnetic run in fifty ended in another state."}, "notes": ["A learned potential took the relaxation's first steps, and DFT finished it. No distortion of lower symmetry was looked for, except any that an order of spins or orbitals brings, so the crystal may be unstable against one.", "The values with spin–orbit coupling rest on a further run, with no atom moved and the spins started along c. All the others leave it out.", "The hull is built from a list of measured and predicted phases of these elements, in the same method. Most of those were relaxed by a learned potential and then loosely by DFT, which in a few left the potential's cell as it was.", "The energies of the metals with a U, and of O₂, F₂ and Cl₂, each have a shift that is fitted to measured formation enthalpies.", "In our tests on fluorides of Cr and Co, the method favoured the metal's higher valence by about 0.2 eV per metal atom, which bears on the energy above the hull.", "The formation energy is relative to bcc Na, Fe's fitted energy, solid I₂ and F₂'s fitted energy.", "Our list of phases has no other structure of this formula, so none was compared.", "Its gap is called direct or indirect in the zone of the magnetic cell, which is twice as large as the crystal's primitive cell and folds its bands.", "In our tests on five chlorides and bromides, the gap in r²SCAN with a U was up to 1.5 eV too narrow. We have tested no fluoride, whose gap may be several eV too narrow.", "With spin–orbit coupling a gap in r²SCAN+U+rVV10 is usually too narrow, so it needn't be nearer the real one than the gap without.", "r²SCAN+U+rVV10 can choose the wrong magnetic order, or give one to a crystal that really has none."], "caution": "Some of these results are doubtful; see the notes after them.", "structure": {"cell": {"a": 12.411}, "sites": [["Na", "16e", 0.3512, 0.3512, 0.3512], ["Fe", "4a", 0, 0, 0], ["I", "24f", 0.2259, 0, 0], ["F", "4c", 0.25, 0.25, 0.25]], "relaxed_in": "r²SCAN+U+rVV10 (U = 2.5 eV on Fe)", "before_relaxation": {"source": "a calculated one, made by putting other elements into a structure from the Materials Project or the Crystallography Open Database and relaxing it with the learned potential PET-OMat", "space_group": "F-43m", "cell": {"a": 12.662}, "sites": [["Na", "16e", 0.3522, 0.3522, 0.3522], ["Fe", "4a", 0, 0, 0], ["I", "24f", 0.2212, 0, 0], ["F", "4c", 0.25, 0.25, 0.25]]}}, "values": {"formation_energy_eV_per_atom": -1.166, "energy_above_hull_meV_per_atom": 186, "band_gap_eV": 1.0, "gap_is_direct": false, "least_direct_gap_eV": 1.07, "density_g_per_cm3": 3.22, "volume_Å3_per_atom": 39.83, "magnetic_order": "antiferromagnetic", "kind_of_order_is_decided_in_this_method": true, "net_moment_μB_per_formula_unit": 0.0, "formation_energy_with_spin_orbit_eV_per_atom": -1.157, "band_gap_with_spin_orbit_eV": 0.88, "dimensions_of_bonding": 3, "is_polar": false, "nearest_neighbours_Å": {"Na–F": 2.18, "Fe–I": 2.8}, "neighbours": {"Na": "1 F at 2.18 Å and 3 I at 3.04 Å [NaFI₃ tetrahedron, angles 105 to 114°]", "Fe": "6 I at 2.80 Å [FeI₆ octahedron]", "I": "1 Fe at 2.80 Å and 2 Na at 3.04 Å", "F": "4 Na at 2.18 Å"}, "shortest_distances_of_other_pairs_Å": {"Na–Na": 3.55}, "lowest_mixture_of_other_formulas": [{"formula": "NaI", "space_group": "Fm-3m", "share_of_atoms": 0.667, "formation_energy_eV_per_atom": -1.472, "structure_is_from": "the Materials Project"}, {"formula": "FeF2", "space_group": "P4_2/mnm", "share_of_atoms": 0.125, "formation_energy_eV_per_atom": -2.537, "structure_is_from": "the Materials Project"}, {"formula": "FeI2", "space_group": "C2/m", "share_of_atoms": 0.125, "formation_energy_eV_per_atom": -0.431, "structure_is_from": "the Materials Project"}, {"formula": "I2", "share_of_atoms": 0.083}], "energy_above_that_mixture_meV_per_atom": 186}, "notes_on_the_results": {"notes": ["Through its 3 I and 1 F, Na shares corners with 6 Na (Na–F/I–Na 109 to 118°) and 3 Fe. Through its 6 I, Fe shares corners with 12 Na.", "Occupations of the d shells' natural orbitals, out of 1 for each spin, with U = 2.5 eV on Fe: Fe, majority 1.00 × 5 and minority 0.46 × 2, 0.05 × 3.", "Its band edges weren't searched for again with spin–orbit coupling, so its gap with that may be too wide."]}, "run_times": {"relaxation_and_ground_state": ["r²SCAN+U+rVV10 single point, 5 runs (12 atoms): from 15 s (3×3×3 k-mesh, light settings) to 31 s (3×3×3 k-mesh, spin-polarised) on 4 vCPUs (Intel Xeon), summing to 1.9 min.", "r²SCAN+U+rVV10 single point, 3 runs (spin-polarised): from 7 s (24 atoms, 16 k-points, light settings) to 28 s (12 atoms, 128 k-points) on 16 vCPUs, summing to 52 s.", "r²SCAN+U+rVV10 relaxation, 5 runs (spin-polarised): from 10 s (12 atoms, 3×3×3 k-mesh, 6 steps) to 81 s (24 atoms, 54 k-points, 2 steps) on 16 vCPUs, summing to 2.1 min.", "r²SCAN+U+rVV10 single point with band energies, 3 runs (24 atoms, spin-polarised): from 13 s (8 k-points, bands at 8 k-points) to 37 s (54 k-points, bands at 16 k-points) on 16 vCPUs (AMD EPYC), summing to 85 s.", "r²SCAN+U+rVV10+SOC single point with band energies (24 atoms, 8 k-points, bands at 8 k-points): 76 s on 16 vCPUs (Intel Xeon).", "Together these used 98 vCPU-minutes."]}}